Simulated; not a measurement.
{"formula": "Bi2Te3", "space_group": "C2/m", "property": "point defect", "of": {"defect": "Te vacancy", "site": ["Te", "4i", 0.4288, 0, 0.1387]}, "method": {"name": "r²SCAN+rVV10 supercell at one k-point, searched from several starting structures in PBEsol, corrected for its size, and set against HSE06's band edges", "program": "VASP 6.6.1, with our DFT code for the band edges and the permittivity, and pydefect 0.10.1 for the correction", "known_error": "Seven anion vacancies' levels were 0.6 eV from measured ones on average; formation energies were 0.5 eV off for Schottky and Frenkel pairs, nearly all in halides, and a like calculation of neutral oxygen vacancies was 0.8 eV off."}, "notes": ["The remaining notes are on the crystal's structure and ground state.", "Without spin–orbit coupling, the gap in r²SCAN+rVV10 of a compound of Pb, Bi or Po can be far wider than the real one, as it is in PbTe and Bi₂Te₃.", "With spin–orbit coupling a gap in r²SCAN+rVV10 is usually too narrow, so it needn't be nearer the real one than the gap without."], "caution": "Some of these results are doubtful; see the notes after them.", "structure": {"cell": {"a": 15.743, "b": 4.322, "c": 10.221, "beta": 94.42}, "sites": [["Bi", "4i", 0.0225, 0, 0.2891], ["Bi", "4i", 0.2319, 0, 0.6937], ["Te", "4i", 0.1737, 0, 0.1364], ["Te", "4i", 0.3641, 0, 0.5049], ["Te", "4i", 0.4288, 0, 0.1387]], "relaxed_in": "r²SCAN+rVV10", "starting_structure": "a calculated one from the Materials Cloud three-dimensional crystals database, as copied in the data set Massive Atomic Diversity"}, "values": {"stable_charges": null, "transition_levels": null, "formation_energy_with_fermi_level_at_valence_band_top_eV": null, "formation_energy_with_fermi_level_in_mid_gap_eV": null}, "ground_state": {"method": "r²SCAN+rVV10", "program": "our DFT code", "energy_above_hull_meV_per_atom": 66, "magnetic_order": "none"}, "notes_on_the_results": {"notes": ["Charges from +2 to −2 were calculated, in a supercell of 50 atoms whose images lie 10.2 Å apart. There, at one mean-value k-point, away from Γ, VASP relaxed 14 defect structures with PBEsol, and then, with r²SCAN+rVV10, the best at each charge that the defect held. A relaxation stops, often at its first step in the second functional, once it is predicted to gain under 4 meV more in the first or 8 meV in the second, and that gain is counted. One that runs out of steps may have up to 50 meV left. The size correction (after Kumagai and Oba) uses a static permittivity of 20 to 104 by axis, from our DFT code's perturbation theory with r²SCAN. That functional gives this crystal a direct gap of only 0.52 eV, so the permittivity is a rough one, from a coarse k-mesh that avoids the points of high symmetry. Of three sites it is on the one that is lowest at a charge of +2, by 0.03 and 0.46 eV in PBEsol. Its other charges were started only there, and on another site its levels may differ.", "The band edges are HSE06's, by our DFT code, 0.5 eV apart. Aligned by the mean electrostatic potential, HSE06's valence-band top lies 0.17 eV below r²SCAN+rVV10's, and its conduction-band bottom 0.04 eV above r²SCAN+rVV10's, whose gap is 0.33 eV with the supercell's settings. Spin–orbit coupling is left out, and may narrow that gap by up to about 1 eV. Unless it is said below, a deep level stays put while those edges move, so its depth changes by that edge's shift.", "The defect's levels aren't settled, since at a charge of −2 the whole cell rearranged. Started from the same rearrangement, the perfect supercell gains nothing that matters in PBEsol, so the rearrangement is the defect's own, and reaches too far for this cell.", "The study goes on without counting those runs of the defect, so none of the numbers below is settled. That leaves no calculated state at a charge of −2, though one there may be stable. It may lie far lower, so any formation energy below may be far too high, and any charge beyond those that were calculated is a guess. As the Fermi level rises through the gap, the defect's charge goes from +2 to 0. (+2/0) lies 0.46 eV above the valence-band top and 0.07 eV below the conduction-band bottom. It takes more than one electron at once, but there the charge +1 lies 0.07 eV higher by a hydrogen-like estimate, so near that a negative U isn't shown.", "At a charge of +2, its 2 nearest Bi (at first 2.98 Å away) move about 0.4 Å outwards. At a charge of 0, its 2 nearest Bi (at first 2.98 Å away) move about 0.15 Å inwards.", "Formation energy, not settled: 0.80 eV with the Fermi level in mid-gap (0.26 eV at the valence-band top and 1.19 eV at the conduction-band bottom), under the conditions of growth that favour the defect most, with a chemical potential, counted from the element at 0 K, of −0.02 eV for Te, in equilibrium with solid Bi₈Te₉ from the Materials Project. These energies put the crystal 5 meV per atom above its competing phases of other formulas, which is within the functional's error, so it is taken as level with them, which narrows the chemical potentials' range or fixes them.", "At a charge of −2 at least one starting structure didn't settle, or rearranged the whole cell, and is left out.", "These further numbers aren't settled. A state at a charge of −2 isn't counted, since the whole cell rearranged. If it is counted, then by r²SCAN+rVV10's own states, at +2, +1, 0, −1 and −2, the uncounted state at a charge of −2 misses being stable by 0.42 eV.", "The remaining notes are on the crystal's structure and ground state.", "The crystal lies 66 meV per atom above another structure of this formula, a measured one (COD 9012064) in space group R-3m."]}, "run_times": {"this_property": ["Our DFT code, r²SCAN single point, 2 runs (10 atoms): 9 s (36 k-points) and 16 s (120 k-points) on 4 vCPUs (AMD EPYC).", "Our DFT code, r²SCAN single point with band energies, 3 runs (10 atoms, 81 k-points): from 9 s (bands at 47 k-points) to 14 s (bands at 132 k-points) on 16 vCPUs, summing to 35 s.", "Our DFT code, r²SCAN single point with band energies, 2 runs (10 atoms): 14 s (60 k-points, bands at 4 k-points) and 16 s (81 k-points, bands at 20 k-points) on 4 vCPUs (AMD EPYC).", "Our DFT code, HSE06 single point with band energies (10 atoms, 60 k-points, bands at 8 k-points): 5.0 min on 16 vCPUs (Intel Xeon).", "Our DFT code, r²SCAN DFPT permittivity and Born charges with their ground state (10 atoms, 30 k-points): 2.4 min on 16 vCPUs (AMD EPYC).", "Our DFT code, r²SCAN DFPT Γ-point phonons with their ground state (10 atoms, 30 k-points): 7.5 min on 16 vCPUs (AMD EPYC).", "pydefect, finite-size charge corrections, 15 runs: 2 to 4 s each on 4 vCPUs (AMD EPYC), summing to 40 s.", "Its runs, timed or not, include those on the perfect crystal, and any on an element, but not those behind its hull of competing phases."]}}